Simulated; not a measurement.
{"formula": "Ca8Y", "space_group": "I4/mmm", "property": "magnetic moments under pressure", "method": {"name": "r²SCAN, from cells of slightly less and more volume with the shape and atoms relaxed, at 0 K", "program": "dft", "known_error": "In our tests of r²SCAN on three strongly magnetic metals, the net moment's fall with pressure was within 12% of the measured one in two of them, but three times too small in YFe₂, and in 29 crystals whose d ln m/d ln V was 1 or more, another meta-GGA found no magnetic order in half, and typically differed by a factor of two in the rest."}, "caution": "The crystal's structure or ground state is in some doubt; see the notes after the results.", "values": {"log_moment_slope_with_log_volume": 0.06, "hydrostatic_bulk_modulus_GPa": 19.9}, "structure": {"cell": {"a": 11.715, "c": 5.477}, "sites": [["Ca", "8h", 0.3371, 0.3371, 0], ["Ca", "8i", 0.3289, 0, 0], ["Y", "2a", 0, 0, 0]], "relaxed_in": "r²SCAN", "starting_structure": "a calculated one from the Alexandria database"}, "ground_state": {"method": "r²SCAN", "program": "dft", "energy_above_hull_meV_per_atom": 52, "magnetic_order": "antiferromagnetic"}, "notes_on_the_results": {"notes": ["With 2% less and more volume (steps of 0.02 in ln V), and the shape and atoms relaxed, in the same magnetic order, the pressure changes by +0.41 and −0.39 GPa, which is a bulk modulus of 19.9 GPa. Each 1% of volume changes a by 0.34% and c by 0.32%.", "The integral of the spin density's size, which is 0.31 μB per atom, changes by −0.31% when squeezed and by −0.09% when stretched, so d ln m/d ln V is 0.06.", "The remaining notes are on the crystal's structure and ground state.", "Only some starts reach its moments, and DFT often gives such a metal moments that the real one lacks, so this one's may not be real."]}, "run_times": {"this_property": ["r²SCAN relaxation in a fixed cell, 9 runs (18 atoms, 144 k-points, spin-polarised): from 78 s (1 step) to 3.3 min (3 steps) on 16 vCPUs (AMD EPYC), summing to 19 min."]}}